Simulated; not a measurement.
{"formula": "Sr2MnIr4Ge3", "space_group": "P-4m2", "property": "Mössbauer parameters", "of": {"nucleus": "193Ir"}, "method": {"name": "r²SCAN", "program": "dft", "known_error": "These runs use the DFT code's usual PAW data, as the ground state did."}, "notes": ["The hyperfine field rests on the calculated magnetic order, leaves out its orbital and dipolar parts, which can be as large, and isn't given as a value. It has hardly been tested at this nucleus, and may be several times off.", "Spin–orbit coupling is left out, which can move the gradients at and beside Ir. In our tests it moved some heavy elements' by next to nothing, and Bi's in Bi₂Se₃ by over half.", "The gradients are those of the magnetic state, whose order, uneven filling of the orbitals or slight distortion can give a site a gradient or an asymmetry that the structure's symmetry forbids.", "Where the asymmetry is near 1, the signs and Vzz's axis say little.", "The remaining notes are on the crystal's structure and ground state.", "r²SCAN can give a metal moments that are too large, or that the real one lacks, and can choose the wrong order."], "structure": {"cell": {"a": 4.245, "c": 10.391}, "sites": [["Sr", "2g", 0, 0.5, 0.2504], ["Mn", "1a", 0, 0, 0], ["Ir", "1c", 0.5, 0.5, 0.5], ["Ir", "1d", 0, 0, 0.5], ["Ir", "2g", 0, 0.5, 0.8693], ["Ge", "1b", 0.5, 0.5, 0], ["Ge", "2g", 0, 0.5, 0.6255]], "relaxed_in": "r²SCAN", "starting_structure": "a calculated one from the Alexandria database"}, "values": {"sites": {"Ir1": {"isomer_shift_mm_per_s": -0.47, "quadrupole_splitting_mm_per_s": 2.28, "Vzz_1e21_V_per_m2": 14.8, "asymmetry": 0, "Vzz_axis": "along c", "contact_hyperfine_field_T": null}, "Ir2": {"isomer_shift_mm_per_s": -0.55, "quadrupole_splitting_mm_per_s": 2.05, "Vzz_1e21_V_per_m2": 13.3, "asymmetry": 0, "Vzz_axis": "along c", "contact_hyperfine_field_T": null}, "Ir3": {"isomer_shift_mm_per_s": 1.08, "quadrupole_splitting_mm_per_s": -2.59, "Vzz_1e21_V_per_m2": -15.1, "asymmetry": 0.85, "Vzz_axis": "along c (towards a neighbouring Ge)", "contact_hyperfine_field_T": null}}, "mean_isomer_shift_mm_per_s": 0.29}, "ground_state": {"method": "r²SCAN", "program": "dft", "energy_above_hull_meV_per_atom": 22, "magnetic_order": "antiferromagnetic"}, "notes_on_the_results": {"notes": ["The parameters are for atoms at rest. Velocities are for the γ ray of 73 keV. The splitting has the sign of eQVzz, for the ground level's tabulated quadrupole moment Q of +751 mb (Stone, IAEA, INDC(NDS)-0833, 2021). A site's number counts its element's sites in the structure's order.", "At Ir1 the calculation gives a contact hyperfine field of zero.", "At Ir2 the calculation gives a contact hyperfine field of size 40.6 T.", "At Ir3 the calculation gives a contact hyperfine field of zero.", "By Löwdin's projections in the DFT code, Ir1's d orbitals hold 8.10 electrons, and dxy + dx²−y² − (dxz + dyz)/2 − dz² is −0.23, with z along the axis of Vzz; Ir2's d orbitals hold 8.11 electrons, and dxy + dx²−y² − (dxz + dyz)/2 − dz² is −0.24, with z along the axis of Vzz; Ir3's d orbitals hold 8.23 electrons, and dxy + dx²−y² − (dxz + dyz)/2 − dz² is +0.13, with z along the axis of Vzz. These counts move charge from anions to cations, so they compare only between sites with like neighbours, and to about 0.03 electron. A positive imbalance makes Vzz more positive, but uneven p orbitals, which aren't counted, often outweigh it.", "The isomer shift is against Ir metal, from the density at the nucleus by a straight line that is fitted to the measured shifts of 7 sites. So few sites make the known error itself unsure, and five of them are complex ions, which we calculated in salts of our own choice."]}, "run_times": {"this_property": ["r²SCAN single point with electric field gradients (20 atoms, 486 k-points, spin-polarised): 2.1 min on 16 vCPUs (Intel Xeon).", "r²SCAN single point with electric field gradients on a coarser k-mesh as a check (20 atoms, 256 k-points, spin-polarised): 11 min on 4 vCPUs (Intel Xeon).", "r²SCAN single point (20 atoms, 256 k-points, spin-polarised): 1.9 min on 16 vCPUs (AMD EPYC).", "Together these used 1.8 vCPU-hours."]}}